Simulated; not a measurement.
{"formula": "BiInIrO6", "space_group": "P-31c", "property": "magnetic ground state among collinear orders", "method": {"name": "r²SCAN", "program": "dft", "known_error": "On oxides and halides that come out as metals without a U in our tests, it told rightly whether a magnet has a net moment or is an antiferromagnet in 25 of 44, and gave moments to 32 of 38 that have no magnetic order. Its competing phases and elements may have used one too. Put on one zero, their energies agreed within 0.13 meV per atom in nine of ten, but about one magnetic run in fifty ended in another state."}, "notes": ["The moments are spins alone, and a site's is that within a sphere whose radius is about 0.4 of its atom's shortest bond. That holds only a third to three quarters of a 4d or 5d ion's spin.", "The values with spin–orbit coupling rest on a further run, with no atom moved and the spins started along c. All the others leave it out.", "Without a U, r²SCAN can turn an insulating oxide or halide with moments into a metal.", "The magnetic orders were compared without spin–orbit coupling, which is strong on Ir, and can change which is lowest.", "r²SCAN can give a metal moments that are too large, or that the real one lacks, and can choose the wrong order."], "caution": "Some of these results are doubtful; see the notes after them.", "values": {"magnetic_order": "antiferromagnetic", "kind_of_order_is_decided_in_this_method": true, "net_moment_μB_per_formula_unit": 0.0, "site_moments_μB": {"Ir": [1.01, -1.01], "O": [0.14, -0.14]}, "with_spin_orbit": {"sizes_of_spin_moments_μB": {"Ir": 0.9, "O": 0.13}}, "without_it_on_the_same_k_points": {"sizes_of_spin_moments_μB": {"Ir": 1.01, "O": 0.14}}, "list_of_orders": [{"order": "the ground state's order (spins opposed in 2/3 of the Ir–Ir pairs at 5.42 Å and 1/3 at 5.66 Å)", "energy_meV_per_magnetic_atom": -66}, {"order": "spins opposed in 2/3 of the Ir–Ir pairs at 5.42 Å and 2/3 at 5.66 Å", "energy_meV_per_magnetic_atom": -65}, {"order": "spins opposed in 2/3 of the Ir–Ir pairs at 5.42 Å and half at 5.66 Å", "energy_meV_per_magnetic_atom": -64}, {"order": "spins opposed in none of the Ir–Ir pairs at 5.42 Å and all at 5.66 Å", "energy_meV_per_magnetic_atom": -64}, {"order": "parallel spins", "energy_meV_per_magnetic_atom": 0}]}, "structure": {"cell": {"a": 5.416, "c": 9.487}, "sites": [["Bi", "2b", 0, 0, 0], ["In", "2c", "1/3", "2/3", 0.25], ["Ir", "2d", "2/3", "1/3", 0.25], ["O", "12i", 0.0308, 0.3784, 0.6357]], "relaxed_in": "r²SCAN", "starting_structure": "a calculated one from the Alexandria database"}, "ground_state": {"method": "r²SCAN", "program": "dft", "energy_above_hull_meV_per_atom": 60}, "notes_on_the_results": {"notes": ["By their coarse meshes of k-points, the list's energies can be several meV off.", "Spins are opposed in 2/3 of the Ir–Ir pairs at 5.42 Å and in 1/3 at 5.68 Å. The spins form (100) layers 1.6 to 3.1 Å apart, two up and two down.", "This is the lowest state found from seven collinear starts. The list's distances and energies, per Ir, are from rougher runs with fewer k-points, on the structure relaxed from parallel spins. With the two compared states relaxed and with the full k-points, this state lies 71 meV per Ir below parallel spins. The list leaves out further states, from −26 up.", "By our own fit to the orders' energies, the couplings compete. So a non-collinear order, which this search leaves out, is likely to be lower.", "Spin–orbit coupling takes the ground state's density of states at the Fermi level from 0.04 to 0.10 per eV per atom."]}}